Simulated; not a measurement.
{"formula": "Tl2CaCdF6", "space_group": "P4/mmm", "property": "band gap", "method": {"name": "HSE06, without phonons or spin–orbit coupling, but for the values that name the coupling", "program": "dft", "known_error": "In our tests on ten halides of Tl or Pb, HSE06 without spin–orbit coupling missed the measured gap by 0.3 eV on average, either way."}, "notes": ["The change that spin–orbit coupling makes to the gap is from HSE06 made self-consistent with it.", "In our tests on five halides of Tl or Pb, HSE06's gap with the coupling was 0.4 to 1.0 eV narrower than the measured one."], "values": {"band_gap_eV": 5.47, "gap_type": "indirect, but nearly direct", "valence_top_at": "R", "conduction_bottom_at": "Γ", "least_direct_gap_eV": 5.48, "least_direct_gap_at": "Γ", "band_gap_with_spin_orbit_eV": 5.29, "least_direct_gap_with_spin_orbit_eV": 5.31}, "structure": {"cell": {"a": 4.43, "c": 8.839}, "sites": [["Tl", "2g", 0, 0, 0.2555], ["Ca", "1c", 0.5, 0.5, 0], ["Cd", "1d", 0.5, 0.5, 0.5], ["F", "2e", 0, 0.5, 0.5], ["F", "2f", 0, 0.5, 0], ["F", "2h", 0.5, 0.5, 0.2519]], "relaxed_in": "r²SCAN", "starting_structure": "a calculated one from the Alexandria database"}, "ground_state": {"method": "r²SCAN", "program": "dft", "energy_above_hull_meV_per_atom": 25, "band_gap_eV": 4.37, "band_gap_with_spin_orbit_eV": 4.19, "magnetic_order": "none"}, "run_times": {"this_property": ["HSE06 single point with band energies (10 atoms, 75 k-points, bands at 7 k-points): 13 s on 16 vCPUs (Intel Xeon).", "HSE06 single point (10 atoms, 32 k-points): 24 s on 16 vCPUs (Intel Xeon).", "HSE06+SOC single point (10 atoms, 32 k-points): 25 s on 16 vCPUs (AMD EPYC).", "Together these used 17 vCPU-minutes."]}}